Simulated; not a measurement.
{"formula": "CrPdAl2", "space_group": "P4/mmm", "property": "magnetic ground state among collinear orders", "method": {"name": "r²SCAN", "program": "dft", "known_error": "On metals of V to Ni other than oxides and halides in our tests, it told rightly whether a magnet has a net moment or is an antiferromagnet in 82 of 96, made strong magnets' net moments 14% too large on average, and gave moments to 13 of 22 that have no magnetic order. Its competing phases and elements may have used any of our builds. Put on one zero, their energies agreed within 0.13 meV per atom in nine of ten, but about one magnetic run in fifty ended in another state."}, "notes": ["The moments are spins alone, and a site's is that within a sphere whose radius is about 0.4 of its atom's shortest bond.", "r²SCAN puts the magnetic metals Cr, Fe and Co too low in energy beside many of their compounds, so one that has been made can seem unstable, most of all where that element is among its competing phases.", "Plain r²SCAN's moments in the antiferromagnetic metals that we tested were about right where the measured ones are large, but 1 to 2 μB too high where those are about 2 μB or less. Plain r²SCAN also gives moments, small or large, to many metals that have no magnetic order."], "caution": "Some of these results are doubtful; see the notes after them.", "structure": {"cell": {"a": 3.096, "c": 6.025}, "sites": [["Cr", "1a", 0, 0, 0], ["Pd", "1b", 0, 0, 0.5], ["Al", "2h", 0.5, 0.5, 0.2576]], "relaxed_in": "r²SCAN", "starting_structure": "a calculated one from the Alexandria database"}, "values": {"magnetic_order": "antiferromagnetic", "kind_of_order_is_decided_in_this_method": true, "net_moment_μB_per_formula_unit": 0.0, "site_moments_μB": {"Cr": [3.29, -3.29]}, "list_of_orders": [{"order": "the ground state's order (spins opposed in all of the Cr–Cr pairs at 3.10 Å and all at 6.03 Å)", "energy_meV_per_magnetic_atom": -228}, {"order": "spins opposed in all of the Cr–Cr pairs at 3.10 Å and none at 6.03 Å", "energy_meV_per_magnetic_atom": -178}, {"order": "spins opposed in none of the Cr–Cr pairs at 3.10 Å and all at 6.03 Å (2.6 μB on Cr)", "energy_meV_per_magnetic_atom": -43}, {"order": "parallel spins (2.6 μB on Cr)", "energy_meV_per_magnetic_atom": 0}]}, "ground_state": {"method": "r²SCAN", "program": "dft", "energy_above_hull_meV_per_atom": 59}, "notes_on_the_results": {"notes": ["By their coarse meshes of k-points, the list's energies can be several meV off.", "Spins are opposed in all of the Cr–Cr pairs at 3.10 Å and in none at 4.38 Å. The spins form alternating (111) layers, 2.1 Å apart.", "This is the lowest state found from 15 collinear starts. The list's distances and energies, per Cr, are from rougher runs with fewer k-points, on one structure close to the final one. With the two compared states relaxed and with the full k-points, this state lies 132 meV per Cr below parallel spins. The list leaves out further states, from +75 up."]}}